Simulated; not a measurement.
{"formula": "C10H14Cl2N10O", "space_group": "P2/c", "property": "relaxed structure and formation energy", "method": {"name": "r²SCAN+rVV10", "program": "dft", "known_error": "On molecular and organic crystals with hydrogen in our tests, none with a Hubbard U, it put 14 formation energies 0.1 eV per atom below their measured enthalpies, and made volumes 5% too small, on average. Its competing phases and elements may have used any of our builds. Put on one zero, their energies agreed within 0.13 meV per atom in nine of ten, but about one magnetic run in fifty ended in another state."}, "notes": ["A learned potential took the relaxation's first steps, and DFT finished it. No distortion of lower symmetry was looked for, except any that an order of spins or orbitals brings, so the crystal may be unstable against one.", "The hull is built from a list of measured and predicted phases of these elements, in the same method. Most of those were relaxed by a learned potential and then loosely by DFT, which in a few left the potential's cell as it was.", "The formation energy leaves out zero-point energy, which matters with so much hydrogen, and in our tests those of compounds rich in N–H bonds lay 0.06 to 0.19 eV per atom below their measured enthalpies.", "The cohesive energy is relative to free atoms, and not to free molecules.", "An organic compound can lie far above the hull and still keep, since its bonds change only over high barriers.", "The groups are judged by their atoms' distances, and leave out bonds to metals.", "A label such as C1 counts that element's sites, in the structure's order.", "The formation energy is relative to graphite, H₂ molecules, O₂ molecules, N₂ molecules and Cl₂ molecules.", "Our list of phases has no other structure of this formula, so none was compared.", "In a crystal of molecules, the gap in r²SCAN+rVV10 was typically 35 to 45% narrower than by G₀W₀ in our tests."], "values": {"formation_energy_eV_per_atom": -0.27, "energy_above_hull_meV_per_atom": 119, "cohesive_energy_eV_per_atom": 4.68, "band_gap_eV": 3.68, "gap_is_direct": true, "least_direct_gap_eV": 3.68, "density_g_per_cm3": 1.66, "volume_Å3_per_atom": 9.76, "magnetic_order": "none", "covalent_groups_of_non_metals_per_formula_unit": {"C5H6N5": 2, "H2O": 1}, "dimensions_of_bonding": 0, "is_polar": false, "nearest_neighbours_Å": {"H–O": 0.99, "H–N": 1.02, "C–H": 1.08, "C–N": 1.3, "H–Cl": 2.09}, "neighbours": {"C1 and C5": "2 N at 1.32 to 1.36 Å and 1 C at 1.39 to 1.40 Å", "C2": "1 N at 1.37 Å and 2 C at 1.39 and 1.40 Å", "C3 and C4": "1 H at 1.08 to 1.09 Å and 2 N at 1.30 to 1.36 Å (N–C–N 113 to 125°)", "H1": "1 N at 1.03 Å, facing 1 N at 1.86 Å (N–H···N 163°)", "H2 and H7": "1 N at 1.02 to 1.03 Å, facing 1 Cl at 2.09 to 2.23 Å (N–H···Cl 153 to 166°)", "H3": "1 O at 0.99 Å, facing 1 Cl at 2.09 Å (O–H···Cl 169°)", "H4": "1 N at 1.04 Å, facing 1 O at 1.79 Å (N–H···O 171°)", "H5 and H6": "1 C at 1.08 to 1.09 Å", "O": "2 H at 0.99 Å (103° apart)", "N1": "2 H at 1.02 and 1.03 Å (117° apart) and 1 C at 1.32 Å", "N2 and N5": "1 H at 1.03 to 1.04 Å and 2 C at 1.36 Å (C–N–C 107 to 124°)", "N3 and N4": "2 C at 1.30 to 1.37 Å (104 to 113° apart)", "Cl": "2 H at 2.09 Å (160° apart)"}, "lowest_mixture_of_other_formulas": [{"formula": "NH4Cl", "space_group": "P-43m", "share_of_atoms": 0.324, "formation_energy_eV_per_atom": -0.706, "structure_is_from": "the Materials Project"}, {"formula": "C", "share_of_atoms": 0.216}, {"formula": "C3H6N6", "space_group": "P2_1/c", "share_of_atoms": 0.203, "formation_energy_eV_per_atom": -0.23}, {"formula": "NH4CH2O2N", "space_group": "Ibam", "share_of_atoms": 0.149, "formation_energy_eV_per_atom": -0.731, "structure_is_from": "the Materials Project"}, {"formula": "N2", "space_group": "P4_2/mnm", "share_of_atoms": 0.108, "formation_energy_eV_per_atom": -0.047, "structure_is_from": "the Materials Project"}], "energy_above_that_mixture_meV_per_atom": 119}, "measured": ["Measured at 90 K: a = 8.694 Å, b = 4.819 Å, c = 19.231 Å and β = 113.29° (Kumar et al., IUCrJ, 2018; COD 1549526). The relaxed volume is 2.4% smaller. In the measured cell, the relaxed fractional coordinates put every atom but H within 0.06 Å of its measured place, and every H within 0.11 Å. A measured place of H is often rough, above all where it was found with X-rays, which hardly see H and put it too near the atom that it is bonded to.", "Measured: volume 10.00 Å³/atom (90 K, diffraction)."], "structure": {"cell": {"a": 8.583, "b": 4.793, "c": 18.949, "beta": 112.09}, "sites": [["C", "4g", 0.1177, 0.0993, 0.435], ["C", "4g", 0.2058, 0.1263, 0.5139], ["C", "4g", 0.3109, 0.2733, 0.942], ["C", "4g", 0.3081, 0.2347, 0.6312], ["C", "4g", 0.3408, 0.0533, 0.0485], ["H", "4g", 0.0579, 0.4054, 0.0818], ["H", "4g", 0.0745, 0.219, 0.1636], ["H", "4g", 0.0914, 0.3915, 0.752], ["H", "4g", 0.1152, 0.1456, 0.8449], ["H", "4g", 0.3316, 0.3363, 0.6854], ["H", "4g", 0.3436, 0.4288, 0.9082], ["H", "4g", 0.495, 0.0754, 0.3354], ["O", "2e", 0, 0.7368, 0.25], ["N", "4g", 0.0102, 0.2544, 0.1068], ["N", "4g", 0.1771, 0.1086, 0.9027], ["N", "4g", 0.1866, 0.3053, 0.5666], ["N", "4g", 0.398, 0.2543, 0.015], ["N", "4g", 0.4038, 0.02, 0.6233], ["Cl", "4g", 0.2803, 0.3079, 0.2752]], "relaxed_in": "r²SCAN+rVV10", "before_relaxation": {"source": "a measured one from the Crystallography Open Database", "space_group": "P2/c", "cell": {"a": 8.694, "b": 4.819, "c": 19.231, "beta": 113.29}, "sites": [["C", "4g", 0.1179, 0.1027, 0.4352], ["C", "4g", 0.2071, 0.1245, 0.5141], ["C", "4g", 0.3102, 0.2666, 0.9418], ["C", "4g", 0.3107, 0.2263, 0.6313], ["C", "4g", 0.3412, 0.0551, 0.0486], ["H", "4g", 0.0518, 0.402, 0.079], ["H", "4g", 0.0709, 0.226, 0.162], ["H", "4g", 0.0884, 0.3834, 0.7517], ["H", "4g", 0.1134, 0.125, 0.8462], ["H", "4g", 0.3354, 0.319, 0.6861], ["H", "4g", 0.3379, 0.4109, 0.9051], ["H", "4g", 0.4947, 0.079, 0.3361], ["O", "2e", 0, 0.7417, 0.25], ["N", "4g", 0.0105, 0.2589, 0.1059], ["N", "4g", 0.1764, 0.0997, 0.9025], ["N", "4g", 0.1889, 0.3005, 0.5669], ["N", "4g", 0.3975, 0.2537, 0.0147], ["N", "4g", 0.4056, 0.0128, 0.6233], ["Cl", "4g", 0.2812, 0.3184, 0.2744]]}}, "notes_on_the_results": {"notes": ["The strongest bonds, judged by their lengths, form separate C₅H₆N₅ and H₂O groups and single Cl atoms, and the shortest contact between those is H–O at 1.79 Å. Between atoms other than H it is O–N at 2.82 Å.", "No moments survive from a start with parallel spins.", "The band gap is direct, at the zone-boundary point k = (0.5, 0.5, 0). Here k is in the reciprocal axes of the conventional cell."]}, "run_times": {"relaxation_and_ground_state": ["The learned potential PET-MAD, first guess at the structure, which DFT may not use (74 atoms): 55 s on 4 vCPUs (AMD EPYC).", "r²SCAN+rVV10 single point (74 atoms, 12 k-points, spin-polarised): 3 s on one H100 GPU.", "r²SCAN+rVV10 relaxation (74 atoms, 12 k-points, 15 steps): 2.3 min on 4 vCPUs (Intel Xeon 6975P-C).", "r²SCAN+rVV10 relaxation (74 atoms, 70 k-points, 2 steps): 15 s on 16 vCPUs (AMD EPYC 9R45).", "r²SCAN+rVV10 single point with band energies, 2 runs (74 atoms, 12 k-points): 9 s (bands at 23 k-points) and 28 s (bands at 64 k-points) on 16 vCPUs (AMD EPYC).", "Together these used 27 vCPU-minutes and 3 s of an H100."]}}